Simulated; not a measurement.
{"formula": "Zr10Bi3Sb3", "space_group": "P-62m", "property": "Bader charges", "method": {"name": "r²SCAN, with Bader's analysis of the density", "program": "our DFT code", "known_error": "In our tests on over 100 crystals, our DFT code's and VASP's mean charges of an element differed by 0.01 e in the median, and by about 0.3 e at most, in perchlorates, where our DFT code's match a calculation with all the electrons."}, "notes": ["Sites are numbered by element in the order of the structure's list, and are given only where an element's atoms differ by 0.05 e or more.", "A Bader charge is not an oxidation state: in a salt it's usually smaller, and in an alloy it also counts how the atoms share the space.", "Our own script averages the atoms' charges, and gives any maximum of the density on a bond between two like atoms of a non-metal or metalloid to those atoms.", "Electrons between the atoms, as in an electride, count as an atom's unless the density has a maximum there.", "The values leave out spin–orbit coupling."], "structure": {"cell": {"a": 8.601, "c": 5.803}, "sites": [["Zr", "3f", 0.2182, 0, 0], ["Zr", "3g", 0.7303, 0, 0.5], ["Zr", "4h", "1/3", "2/3", 0.2565], ["Bi", "3f", 0.5995, 0, 0], ["Sb", "3g", 0.3749, 0, 0.5]], "relaxed_in": "r²SCAN", "starting_structure": "a calculated one from the Alexandria database"}, "values": {"mean_charges_e": {"Zr": 0.98, "Bi": -1.54, "Sb": -1.71}, "charges_of_unlike_sites_e": {"Zr1": 0.91, "Zr2": 1.09, "Zr3": 0.94}, "mean_basin_volumes_Å3": {"Zr": 18.6, "Bi": 30.9, "Sb": 30.9}}, "ground_state": {"method": "r²SCAN", "program": "our DFT code", "energy_above_hull_meV_per_atom": 43, "magnetic_order": "none"}, "run_times": {"this_property": ["Our DFT code, r²SCAN single point with Bader charges (16 atoms, 324 k-points): 98 s on 4 vCPUs (Intel Xeon)."]}}